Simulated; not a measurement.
{"formula": "SrCa2YSe4", "space_group": "P2/m", "property": "optical response and colour of a metal", "method": {"name": "r²SCAN+rVV10", "program": "dft", "known_error": "In our tests on 21 metals, its reflectance near 633 nm missed the measured one by 4 percentage points in the median, but by 19 to 28 in copper, TiN and AuAl₂, and in an earlier test by 38 in VN."}, "notes": ["The spectrum is that of independent particles, without local fields or spin–orbit coupling. The free electrons' damping isn't calculated, but taken as 0.1 eV. The transitions between bands are smeared by 0.1 eV, and their lifetimes, which would smooth peaks and dips, are left out.", "A reflectance is a flat surface's at normal incidence, and the colour is that of its mirror reflection in daylight. They and ε are means over polarisations. The film is free-standing and has that mean ε, and the sunlight is AM1.5G. The sphere is far smaller than the wavelength, and a value for a range is a mean over photon energy.", "The lowest plasmon is taken as the first energy at which ε₁ rises through zero with an ε₂ under 2, or under 5 if that zero is sharp. The strongest peak of energy loss can lie far higher."], "values": {"unscreened_plasma_energy_of_free_electrons_eV": 3.3, "least_unscreened_plasma_energy_over_polarisations_eV": 3.12, "polarisation_of_plasmon_and_onset": "in the direction in which the crystal conducts best", "lowest_plasmon_eV": 1.48, "interband_onset_eV": null, "width_of_clear_window_above_plasmon_eV": 2.15, "reflectance_percent": {"450 nm": 14, "550 nm": 9, "633 nm": 7, "650 nm": 7}, "permittivity_at_633_nm": {"ε1": 2.7, "ε2": 0.79}, "interband_ε2": {"0.5 eV": 0.12, "0.75 eV": 0.06, "1 eV": 1.7, "1.25 eV": 1.1, "1.5 eV": 0.67, "2 eV": 0.64, "3 eV": 0.22, "5 eV": 5.4}, "colour_CIELAB": {"L*": 37, "a*": -1, "b*": -13, "C*": 13}, "sunlight_absorbed_by_an_opaque_piece_percent": 71, "daylight_through_a_10_nm_film_percent": 93, "width_of_hyperbolic_range_eV": 0.0, "absorption_of_a_small_sphere_in_water_um2_per_um3": {"400 to 700 nm": 2.3, "700 to 1350 nm": 23}, "mean_interband_ε2_from_800_to_2500_nm": 0.73}, "structure": {"cell": {"a": 7.253, "b": 4.176, "c": 7.29, "beta": 109.29}, "sites": [["Sr", "1a", 0, 0, 0], ["Ca", "1e", 0.5, 0.5, 0], ["Ca", "1g", 0.5, 0, 0.5], ["Y", "1f", 0, 0.5, 0.5], ["Se", "2m", 0.2499, 0, 0.7408], ["Se", "2n", 0.2559, 0.5, 0.2629]], "relaxed_in": "r²SCAN+rVV10", "starting_structure": "a calculated one from the Alexandria database"}, "ground_state": {"method": "r²SCAN+rVV10", "program": "dft", "energy_above_hull_meV_per_atom": 34, "magnetic_order": "none"}, "notes_on_the_results": {"notes": ["The free electrons' plasma energy is 3.30 eV (3.5 along b, 3.2 at 46° from c and 3.1 at 27° from a). The plasmon is given for light polarised in the direction in which the crystal conducts best. With the transitions between bands, the lowest plasmon lies at 1.48 eV, where that polarisation's ε₁ rises through zero and ε₂, with the free electrons' part, is 0.53.", "Up to 8 eV, the mean ε₂ of the transitions between bands has local peaks of 1.7 at 1.1 eV, 5.9 at 4.3 eV and 8.2 at 6.4 eV. For light polarised in the direction in which the crystal conducts best, the ε₂ of the transitions between bands is already over 1 at 0.3 eV, the lowest energy that is looked at, so no onset is given. But it falls under 1 higher up. Counting only energies below 5 eV, it stays there longest from 0.34 eV, and that stretch ends at 3.62 eV. It stays under 1 from the plasmon up to 3.62 eV, which is a clear window of 2.15 eV.", "At 633 nm, depending on the polarisation, the reflectance runs from 6 to 8%, a contrast of 2 points.", "Between 0.5 and 5 eV, a small sphere of it in water absorbs with its most prominent peak at 1.18 eV, where its cross-section for each volume is 71 μm² per μm³ and ε is −3.4 + 0.87i for the polarisation that absorbs most. The sphere's plasmon needs ε₁ near −3.5 and a small ε₂.", "From 7.75 eV to 8 eV, the highest that is looked at, ε₁ is negative for one polarisation and positive for another, and that is the widest of several such stretches. But to count as hyperbolic it has to be larger in size than ε₂ in both, and no such range is 0.05 eV wide. Within that stretch it comes nearest at 7.92 eV, where ε is −0.48 + 6.4i at 54° from a and 0.53 + 6.6i at 34° from c."]}, "run_times": {"this_property": ["r²SCAN+rVV10 single point with independent-particle optics (8 atoms, 300 k-points, 150-point k-mesh for the optics, 132 bands, k·p interpolation between the k-points): 44 s on 16 vCPUs (AMD EPYC)."]}}